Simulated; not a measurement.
{"formula": "Na3GdI6", "space_group": "C2", "property": "refractive index and optical absorption", "method": {"name": "r²SCAN+rVV10 by independent particles, moved to HSE06's gap, without excitons, local fields, phonons or spin–orbit coupling", "program": "dft", "known_error": "We have no test on magnets, and in our tests on 54 other crystals with direct gaps over 1.2 eV, it missed the refractive index measured below the gap by 3% on average."}, "notes": ["In a magnet one shift for all transitions is crude, and those within an ion's own shell, which colour many such crystals, are missing. If p, d or f levels of I form a band edge, spin–orbit coupling mixes them, which can brighten a weak or forbidden transition, though not one that parity forbids. r²SCAN+rVV10 misplaces the f levels of Gd, so the transitions from or to them are unreliable.", "Spin–orbit coupling, which is left out, narrows the band gap by an estimated 0.48 eV, and may move the onsets by as much.", "The onsets share the error of HSE06's gap. In our tests on 150 semiconductors to which it gave 1 to 4 eV, HSE06 missed the measured gap by 0.3 eV on average, and was up to about 1 eV too narrow in ionic ones.", "The remaining notes are on the crystal's structure and ground state.", "The gap of a halide in r²SCAN+rVV10 is typically 25 to 35% too narrow, by our tests.", "With spin–orbit coupling a gap in r²SCAN+rVV10 is usually too narrow, so it needn't be nearer the real one than the gap without.", "r²SCAN+rVV10 can choose the wrong magnetic order, or give one to a crystal that really has none."], "caution": "The crystal's structure or ground state is in some doubt; see the notes after the results.", "values": {"refractive_index_at_long_wavelengths": 1.87, "electronic_permittivity": 3.49, "refractive_index_at_589_nm": 1.91, "birefringence_at_long_wavelengths": 0.005, "birefringence_at_589_nm": 0.006, "abbe_number": 26, "onset_of_direct_absorption_at_1_per_μm_eV": 4.22, "onset_above_band_gap_eV": 0.23, "onset_of_direct_absorption_at_10_per_μm_eV": 5.14, "direct_absorption_at_589_nm_per_μm": 0, "efficiency_of_an_ideal_solar_cell_0.5_μm_thick_by_direct_absorption_percent": 0.0}, "structure": {"cell": {"a": 7.767, "b": 13.395, "c": 7.705, "beta": 110}, "sites": [["Na", "2a", 0, 0, 0], ["Na", "2a", 0, 0.3352, 0], ["Na", "2b", 0, 0.8376, 0.5], ["Gd", "2a", 0, 0.6669, 0], ["I", "4c", 0.2395, 0.6677, 0.7562], ["I", "4c", 0.2445, 0.8277, 0.2482], ["I", "4c", 0.2447, 0.5069, 0.2476]], "relaxed_in": "r²SCAN+rVV10", "starting_structure": "a calculated one from the Materials Project"}, "ground_state": {"method": "r²SCAN+rVV10", "program": "dft", "energy_above_hull_meV_per_atom": 8, "magnetic_order": "ferromagnetic", "kind_of_order_is_decided_in_this_method": false}, "notes_on_the_results": {"notes": ["Every transition is moved up by 1.40 eV, which makes the least direct gap 4.09 eV, as in HSE06. The band gap in HSE06 is 4.00 eV, and without phonons nothing is absorbed between the two.", "The transition across r²SCAN+rVV10's least direct gap, at Γ, is forbidden or nearly so: its Kane energy 2|p|²/m is under 0.01 eV. The first transition at that point whose mean Kane energy is 1 eV or more lies 0.99 eV higher.", "The polarisations' onsets lie close together: their spread, from where one reaches 1 per μm to where all do, is 0.04 eV.", "Up to 11 eV, the mean ε₂, smoothed by 0.1 eV, has peaks of 0.41 at 4.4 eV, 3.3 at 6.5 eV, 6.7 at 8.6 eV and 5.3 at 10.0 eV.", "The remaining notes are on the crystal's structure and ground state.", "The magnetic order is undecided, since the lowest states are too close to rank with confidence. The spins lie 7.7 Å or more apart and hardly couple, so they would be paramagnetic at all but the lowest temperatures."]}, "run_times": {"this_property": ["HSE06 single point with band energies (10 atoms, 3×3×3 k-mesh, bands at 6 k-points, spin-polarised): 53 s on 16 vCPUs (AMD EPYC).", "r²SCAN+rVV10 single point with independent-particle optics (10 atoms, 150 k-points, 75-point k-mesh for the optics, 153 bands, k·p interpolation between the k-points, spin-polarised): 2.3 min on 16 vCPUs (Intel Xeon).", "r²SCAN+rVV10 single point with independent-particle optics (10 atoms, 150 k-points, 1 k-point for the optics, 38 empty bands, spin-polarised): 2.5 min on 16 vCPUs (Intel Xeon).", "Together these used 91 vCPU-minutes."]}}